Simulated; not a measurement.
{"formula": "BiAuOS", "space_group": "C2/m", "property": "Seebeck coefficient against doping and temperature", "of": {"carriers": "holes"}, "method": {"name": "Boltzmann equation at a constant relaxation time, on HSE06's bands with spin–orbit coupling, as our own script fitted them to its levels and r²SCAN's", "program": "The DFT code and BoltzTraP2 26.3.1", "known_error": "In our tests on five undoped semimetals at 300 K, it had the wrong sign in two, and missed the measured coefficients by 8 to 79 μV/K, while it gave another, Fe₂VAl, a false gap of about 1 eV. In later tests with the DFT code on ScAs and WSi₂, whose bands overlap by over 1 eV, it had the right signs, and missed their small coefficients by up to 7 μV/K. Our only test on a doped crystal whose bands overlap by over 0.1 eV in r²SCAN was Cu₃SbSe₄, which is really a semiconductor, and there it missed measured coefficients by up to 370 μV/K. Our checks add no k-points between the lines that a note describes, so a value can occasionally be off by several times what they show, above all where many bands cross near an edge, as in a supercell."}, "notes": ["Each mass is that of one parabolic band with as many holes and the same conductivity or Seebeck coefficient. Those are of the holes alone, and count the undoped crystal's own among them.", "While one sign of carrier conducts, the coefficient depends on how the relaxation time changes with energy, and not on its length. The second set of values has scattering in proportion to the density of states, which in doped crystals missed measurements by more, nearly always falling short, and sometimes had the wrong sign.", "The highest power factor is sought among the dopings of 10¹⁷ to 10²¹ per cm³ that give the coefficient the carriers' own sign, and leave the Fermi level within 0.5 eV of the gap.", "Doping only moves the Fermi level in the static crystal's bands, which is crude at 10²¹ per cm³. Phonon drag and polarons are left out, and whether the crystal can be so doped or so heated isn't calculated."], "caution": "Some of these results are doubtful; see the notes after them.", "structure": {"cell": {"a": 5.72, "b": 5.675, "c": 9.246, "beta": 93.45}, "sites": [["Bi", "4i", 0.2149, 0, 0.3671], ["Au", "4e", 0.25, 0.25, 0], ["O", "4h", 0, 0.2431, 0.5], ["S", "4i", 0.2442, 0, 0.7926]], "relaxed_in": "r²SCAN", "starting_structure": "a calculated one from the Open Quantum Materials Database"}, "values": {"net_doping_per_cm3": [1e+18, 1e+19, 1e+20, 1e+21], "seebeck_coefficient_microvolt_per_K": {"300 K": [116, 206, 90, 27], "600 K": [66, 132, 147, 50], "900 K": [49, 82, 169, 70]}, "seebeck_coefficient_with_scattering_by_density_of_states_microvolt_per_K": {"300 K": [-76, 65, 49, -6], "600 K": [-82, -59, 67, 0], "900 K": [-79, -73, 21, 11]}, "seebeck_coefficient_by_axis_microvolt_per_K": {"best conducting": {"300 K": [247, 226, 89, 26], "600 K": [205, 228, 149, 48], "900 K": [184, 201, 185, 69]}, "second": {"300 K": [-209, -102, 83, 39], "600 K": [-170, -166, 128, 64], "900 K": [-155, -153, 15, 82]}, "third": {"300 K": [-66, 131, 132, 27], "600 K": [-98, -45, 137, 47], "900 K": [-97, -78, 108, 61]}}, "conductivity_over_relaxation_time_1e18_per_ohm_m_s": {"300 K": [0.77, 1.7, 12, 69], "600 K": [2.6, 2.9, 11, 67], "900 K": [5.0, 5.1, 11, 64]}, "conductivity_over_relaxation_time_by_axis_1e18_per_ohm_m_s": {"best conducting": {"300 K": [1.6, 4.6, 34, 180], "600 K": [4.7, 6.5, 31, 170], "900 K": [8.7, 9.9, 28, 170]}, "second": {"300 K": [0.53, 0.24, 1.3, 18], "600 K": [2.3, 1.7, 1.4, 17], "900 K": [4.7, 4.1, 2.5, 15]}, "third": {"300 K": [0.19, 0.23, 1.1, 11], "600 K": [0.73, 0.63, 1.3, 9.8], "900 K": [1.5, 1.4, 1.5, 8.8]}}, "undoped_seebeck_coefficient_microvolt_per_K": {"300 K": 77, "600 K": 57, "900 K": 45}, "undoped_seebeck_coefficient_with_scattering_by_density_of_states_microvolt_per_K": {"300 K": -91, "600 K": -84, "900 K": -79}, "undoped_seebeck_coefficient_by_axis_microvolt_per_K": {"best conducting": {"300 K": 230, "600 K": 200, "900 K": 182}, "second": {"300 K": -203, "600 K": -169, "900 K": -155}, "third": {"300 K": -95, "600 K": -102, "900 K": -99}}, "undoped_conductivity_over_relaxation_time_1e18_per_ohm_m_s": {"300 K": 0.73, "600 K": 2.6, "900 K": 4.9}, "undoped_conductivity_over_relaxation_time_by_axis_1e18_per_ohm_m_s": {"best conducting": {"300 K": 1.4, "600 K": 4.6, "900 K": 8.6}, "second": {"300 K": 0.63, "600 K": 2.4, "900 K": 4.8}, "third": {"300 K": 0.2, "600 K": 0.75, "900 K": 1.5}}, "undoped_carriers_of_each_sign_per_cm3": {"300 K": 2.4e+18, "600 K": 1e+19, "900 K": 2.2e+19}, "fermi_level_below_the_valence_band_top_eV": {"300 K": [-0.03, 0.0, 0.1, 0.4], "600 K": [-0.07, -0.04, 0.08, 0.39], "900 K": [-0.1, -0.08, 0.04, 0.37]}, "conductivity_mass_in_electron_masses": {"300 K": [0.18, 0.18, 0.23, 0.41], "600 K": [0.23, 0.23, 0.26, 0.42], "900 K": [0.27, 0.27, 0.29, 0.44]}, "seebeck_mass_in_electron_masses": {"300 K": [0.61, 0.62, 0.69, 0.91], "600 K": [0.66, 0.66, 0.68, 0.84], "900 K": [0.69, 0.69, 0.7, 0.8]}, "highest_power_factor_over_relaxation_time_1e10_W_per_m_K2_s": {"300 K": 11, "600 K": 24, "900 K": 39}, "doping_at_that_power_factor_per_cm3": {"300 K": 5e+19, "600 K": 1e+20, "900 K": 3e+20}, "seebeck_coefficient_at_that_power_factor_microvolt_per_K": {"300 K": 129, "600 K": 134, "900 K": 127}, "gap_of_these_bands_eV": 0.03}, "ground_state": {"method": "r²SCAN", "program": "dft", "energy_above_hull_meV_per_atom": 29, "magnetic_order": "none"}, "notes_on_the_results": {"notes": ["The bands are r²SCAN's, corrected by a fit to HSE06's own levels at 48 k-points. Near the edges the fit misses a point that is left out of it by about 2 meV, on average.", "The bands have a gap of 0.03 eV, against an overlap of 0.26 eV in r²SCAN with spin–orbit coupling. A narrow gap or an overlap can change much with the method, and these results with it. HSE06 was made self-consistent on a thin k-mesh, which can widen a narrow gap by about 0.05 eV.", "Within 0.3 eV of their top, the valence bands have maxima at the zone-boundary point k = (1, 0, 0) (one valley) and at Γ (one valley, 0.22 eV lower). Here k is in the reciprocal axes of the conventional cell. Valleys with a barrier of under 15 meV between them count as one. Where two bands cross, the interpolation can make the crossing look like a valley.", "The sums count the calculated bands' states within 1.2 eV of the band edges, with BoltzTraP2's limit on the Fermi function's argument (fd._FD_XMAX) set to 60. For the second set, our script finds the mean squared velocity at each energy in bins of 0.005 meV, on up to eight randomly shifted k-meshes.", "BoltzTraP2 interpolated the bands from 1,861 k-points that symmetry leaves distinct, and misses further points near the edges by about 1 meV. The crystal's lattice planes lie up to 9.2 Å apart, so each k-point near a band edge was put on a line of 16 across the zone, at right angles to those planes. As a check, the sums were repeated with lines of half as many, and with a Fourier series that is smoother from one line to the next, and on a coarser mesh of the interpolated bands, each time with other random shifts. That changes the given tables of Seebeck coefficients and conductivities by 1% or less, with a coefficient's size taken as at least 86 μV/K and at most 500.", "If the real crystal has a gap, even HSE06 may leave it too narrow or closed, since the structure was relaxed without one, which can move the bonds that set it.", "The undoped crystal's own electrons and holes change the coefficient by 10 μV/K or more up to 10¹⁹ per cm³ at 300 K, up to 10¹⁹ at 600 K and up to 10²⁰ at 900 K, and the second set's often at heavier doping and lower temperature too. Those values hang on the gap, and on giving electrons and holes the same relaxation time.", "The undoped values hang on the gap, and the coefficient above all on the assumption that electrons and holes have the same relaxation time. At 300, 600 and 900 K the two sets disagree even in its sign, so the bands alone don't settle it.", "The values without an axis are for grains of all orientations side by side. In so low a symmetry the axes are the conductivity's principal ones, which are found anew at each doping and temperature. It can conduct under 5% as well along the second and along the third as it does at best, so the coefficient there is of little use, and a few carriers of the other sign can set it.", "The remaining notes are on the crystal's structure and ground state.", "The ground state's bands, in r²SCAN, touch or overlap only slightly, and that functional can close a real gap."]}, "run_times": {"this_property": ["r²SCAN+SOC single point with band energies, 9 runs (8 atoms, 384 k-points): from 20 s (bands at 12 k-points) to 50 s (bands at 100 k-points) on 16 vCPUs (Intel Xeon), summing to 5.4 min.", "Gaussian-process model of a hybrid's correction to the bands, 3 runs: 1 to 2 s each on 4 vCPUs (AMD EPYC), summing to 4 s.", "HSE06+SOC single point with band energies, 2 runs (8 atoms, 30 k-points, light settings): 84 s (bands at 20 k-points) and 84 s (bands at 16 k-points) on 16 vCPUs (Intel Xeon).", "r²SCAN+SOC single point with band energies, 9 runs (8 atoms, 384 k-points): from 75 s (bands at 152 k-points) to 2.0 min (bands at 151 k-points) on 16 vCPUs (Intel Xeon), summing to 15 min.", "BoltzTraP2, band interpolation and Boltzmann transport, 3 runs (8 atoms, 4 bands): from 93 s (1,310 irreducible k-points) to 3.1 min (1,861 irreducible k-points) on 16 vCPUs (AMD EPYC), summing to 6.5 min.", "BoltzTraP2, band interpolation and Boltzmann transport (8 atoms, 4 bands, 1,861 irreducible k-points): 85 s on 4 vCPUs (AMD EPYC).", "BoltzTraP2, band interpolation and search for valleys (8 atoms, 4 bands, 503 irreducible k-points): 29 s on 4 vCPUs (Intel Xeon).", "Together these used 7.9 vCPU-hours."]}}